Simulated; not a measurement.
{"formula": "YPd4Si2", "space_group": "P4_2/mnm", "property": "relaxed structure and formation energy", "method": {"name": "r²SCAN", "program": "dft", "known_error": "On alloys and other crystals with few anions or none in our tests, it missed measured formation enthalpies by 0.05 eV per atom and volumes by 1.5% on average. Its competing phases and elements may have used any of our builds. Put on one zero, their energies agreed within 0.13 meV per atom in nine of ten, but about one magnetic run in fifty ended in another state."}, "notes": ["A learned potential took the relaxation's first steps, and DFT finished it. No distortion of lower symmetry was looked for, except any that an order of spins or orbitals brings, so the crystal may be unstable against one.", "The hull is built from a list of measured and predicted phases of these elements, in the same method. Most of those were relaxed by a learned potential and then loosely by DFT, which in a few left the potential's cell as it was.", "In our tests the cohesive energies of 22 transition metals missed by 0.4 eV per atom on average, and a compound carries its elements' errors in proportion.", "The states at the Fermi level are averaged over about 0.1 eV.", "The formation energy is relative to hcp Y (ferromagnetic in r²SCAN, unlike the real metal; the moments lower that metal by about 40 meV per Y atom), fcc Pd (ferromagnetic in r²SCAN, unlike the real metal; the moments lower that metal by about 10 meV per Pd atom) and diamond Si.", "Our list of phases has no other structure of this formula, so none was compared."], "structure": {"cell": {"a": 7.83, "c": 3.709}, "sites": [["Y", "2a", 0, 0, 0], ["Pd", "8i", 0.1795, 0.5739, 0], ["Si", "4f", 0.2733, 0.2733, 0]], "relaxed_in": "r²SCAN", "before_relaxation": {"source": "a calculated one from the Alexandria database", "space_group": "P4_2/mnm", "cell": {"a": 7.908, "c": 3.715}, "sites": [["Y", "2a", 0, 0, 0], ["Pd", "8i", 0.1804, 0.5734, 0], ["Si", "4f", 0.2737, 0.2737, 0]]}}, "values": {"formation_energy_eV_per_atom": -0.86, "energy_above_hull_meV_per_atom": 32, "cohesive_energy_eV_per_atom": 5.13, "band_gap_eV": 0.0, "states_at_fermi_level_per_eV_per_atom": 0.45, "unenhanced_sommerfeld_coefficient_mJ_per_K2_per_mol_of_atoms": 1.05, "density_g_per_cm3": 8.33, "volume_Å3_per_atom": 16.24, "magnetic_order": "none", "dimensions_of_bonding": 3, "is_polar": false, "nearest_neighbours_Å": {"Pd–Si": 2.45, "Y–Si": 3.03}, "neighbours": {"Y": "6 Si (2 at 3.03 and 4 at 3.12 Å), 8 Pd at 3.17 Å and 2 Y at 3.71 Å [4 more Pd at 3.62 Å]", "Pd": "3 Si (2 at 2.45 and 1 at 2.47 Å), 6 Pd (1 at 2.73, 4 at 2.84 and 1 at 3.04 Å) and 2 Y at 3.17 Å", "Si": "6 Pd (4 at 2.45 and 2 at 2.47 Å) and 3 Y (1 at 3.03 and 2 at 3.12 Å)"}, "shortest_distances_of_other_pairs_Å": {"Si–Si": 3.71}, "lowest_mixture_of_other_formulas": [{"formula": "Y3Pd20Si6", "space_group": "Fm-3m", "share_of_atoms": 0.592, "formation_energy_eV_per_atom": -0.834, "structure_is_by_analogy": true}, {"formula": "YPd2Si2", "space_group": "I4/mmm", "share_of_atoms": 0.408, "formation_energy_eV_per_atom": -0.976, "structure_is_from": "the Materials Project"}], "energy_above_that_mixture_meV_per_atom": 32}, "notes_on_the_results": {"notes": ["The relaxed crystal is itself among the listed phases, one from Alexandria.", "No lower state came from starting with parallel spins."]}, "run_times": {"relaxation_and_ground_state": ["The learned potential PET-MAD, first guess at the structure, which DFT may not use (14 atoms): 16 s on 4 vCPUs (Intel Xeon).", "r²SCAN single point, 5 runs (14 atoms): from 8 s (54 k-points, spin-polarised) to 14 s (160 k-points, spin-polarised, light settings) on 4 vCPUs, summing to 58 s.", "r²SCAN relaxation, 2 runs (14 atoms): 14 s (160 k-points, 6 steps) and 76 s (400 k-points, 4 steps) on 4 vCPUs.", "r²SCAN single point with band energies (14 atoms, 192 k-points, bands at 118 k-points): 27 s on 4 vCPUs (AMD EPYC 9R45).", "Together these used 13 vCPU-minutes."]}}